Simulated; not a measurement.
{"formula": "CoPdO2", "space_group": "R-3m", "property": "the elastic constants, and the bulk, shear and Young's moduli", "method": {"name": "small strains, starting from the crystal as relaxed in PBE", "program": "our DFT code", "run_in": "PBE", "as_run": ["Our DFT code strained the relaxed crystal, in PBE."], "in_general": "The cell is strained slightly along each independent direction, its atoms are relaxed, and the elastic constants are read from the stresses, in the ground state's own method and magnetic order. The moduli are Hill's means for a dense polycrystal at 0 K. They say how a perfect crystal gives at first, and nothing of when it yields or breaks. Our DFT code, VASP or ABINIT gives the forces and stresses, and our own scripts fit the constants to them. Outside our DFT code they also relax the atoms, and they correct VASP's stress for its cutoff."}, "notes": ["Our DFT code strained the relaxed crystal, in PBE."], "structure": {"cell": {"a": 2.862, "c": 17.837}, "sites": [["Co", "3a", 0, 0, 0], ["Pd", "3b", 0, 0, 0.5], ["O", "6c", 0, 0, 0.3872]], "relaxed_in": "PBE", "starting_structure": "a calculated one from the Materials Project"}, "values": {"bulk_modulus_in_GPa": 202, "shear_modulus_in_GPa": 86, "Young's_modulus_in_GPa": 225}, "notes_on_the_results": {"notes": ["Elastic constants in GPa (atoms relaxed under strains of about 2%, x along a and y in the plane of a and b): C₁₁ = 305, C₁₂ = 117, C₁₃ = 131, C₃₃ = 504, C₄₄ = 58.4, C₁₄ = −4.3.", "A polycrystal, by Hill's mean: bulk modulus 202 GPa, shear modulus 85.6 GPa, Young's modulus 225 GPa, Poisson's ratio 0.31."]}, "run_times": {"this_calculation": ["Our DFT code, PBE relaxation in a fixed cell for the elastic constants, 4 runs (4 atoms, 26×26×26 k-mesh): from 49 s to 1.7 min (both of those: 3 steps) on 16 vCPUs, summing to 4.8 min."]}}